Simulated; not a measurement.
{"formula": "C8H12Br4CuN6", "space_group": "P2_1/c", "property": "electric field gradients and quadrupole couplings", "method": {"name": "r²SCAN+rVV10", "program": "dft", "known_error": "In our tests on 74 crystals, none a known magnet or with a U, 83 quadrupole couplings lay typically 10% from the measured ones, but small ones can be far off, and in four salts with nearly degenerate d orbitals Fe's Mössbauer splittings were mostly 1.6 to 3 times too large."}, "notes": ["The gradients are for atoms at rest. Vzz is the tensor's principal value of largest size. A coupling is the size of eQVzz/h, for the isotope's tabulated quadrupole moment Q (Stone, IAEA, INDC(NDS)-0833, 2021). A site's number counts its element's sites in the structure's order.", "The gradients are those of the magnetic state, whose order, uneven filling of the orbitals or slight distortion can give a site a gradient or an asymmetry that the structure's symmetry forbids. Where it makes a site's atoms differ, the largest is given. An NQR line leaves out the hyperfine field of that order, which would split it.", "Our tests had no ²H, and no ¹⁴N in a molecule. Where water or a CH₃, NH₃ or NH₄ group turns, a measured coupling is an average, and can be far smaller.", "The remaining notes are on the crystal's structure and ground state.", "r²SCAN binds monovalent Cu in halides too weakly against divalent Cu and the metal, by 0.3 to 0.5 eV for each Cu atom in our tests against measurement. So it makes the real CuCl, CuBr and CuI unstable, and halides with less Cu too stable.", "Without a U, the gap in r²SCAN+rVV10 of a compound with moments on an open d shell can be several times too narrow.", "r²SCAN+rVV10 can choose the wrong magnetic order, or give one to a crystal that really has none."], "caution": "Some of these results are doubtful; see the notes after them.", "values": {"sites": {"Cu": {"Vzz_1e21_V_per_m2": -12.5, "asymmetry": 0.0, "Vzz_axis": "at 89° to its shortest bond (to Br)", "isotope": "63Cu", "quadrupole_coupling_size_MHz": 66.3, "highest_NQR_line_MHz": 33.2}, "C1": {"Vzz_1e21_V_per_m2": 2.12, "asymmetry": 0.98}, "C2": {"Vzz_1e21_V_per_m2": 4.8, "asymmetry": 0.53}, "C3": {"Vzz_1e21_V_per_m2": -4.18, "asymmetry": 0.87}, "C4": {"Vzz_1e21_V_per_m2": 2.11, "asymmetry": 0.25}, "N1": {"Vzz_1e21_V_per_m2": -6.75, "asymmetry": 0.44, "isotope": "14N", "quadrupole_coupling_size_MHz": 3.34, "highest_NQR_line_MHz": 2.87}, "N2": {"Vzz_1e21_V_per_m2": -8.07, "asymmetry": 0.15, "isotope": "14N", "quadrupole_coupling_size_MHz": 3.99, "highest_NQR_line_MHz": 3.14}, "N3": {"Vzz_1e21_V_per_m2": -4.42, "asymmetry": 0.52, "isotope": "14N", "quadrupole_coupling_size_MHz": 2.18, "highest_NQR_line_MHz": 1.92}, "H1": {"Vzz_1e21_V_per_m2": 3.21, "asymmetry": 0.17, "isotope": "2H", "quadrupole_coupling_size_MHz": 0.222, "highest_NQR_line_MHz": 0.176}, "H2": {"Vzz_1e21_V_per_m2": 3.15, "asymmetry": 0.19, "isotope": "2H", "quadrupole_coupling_size_MHz": 0.217, "highest_NQR_line_MHz": 0.173}, "H3": {"Vzz_1e21_V_per_m2": 3.06, "asymmetry": 0.18, "isotope": "2H", "quadrupole_coupling_size_MHz": 0.212, "highest_NQR_line_MHz": 0.168}, "H4": {"Vzz_1e21_V_per_m2": 2.87, "asymmetry": 0.05, "isotope": "2H", "quadrupole_coupling_size_MHz": 0.199, "highest_NQR_line_MHz": 0.152}, "H5": {"Vzz_1e21_V_per_m2": 2.69, "asymmetry": 0.04, "isotope": "2H", "quadrupole_coupling_size_MHz": 0.186, "highest_NQR_line_MHz": 0.141}, "H6": {"Vzz_1e21_V_per_m2": 2.71, "asymmetry": 0.06, "isotope": "2H", "quadrupole_coupling_size_MHz": 0.188, "highest_NQR_line_MHz": 0.144}, "Br1": {"Vzz_1e21_V_per_m2": 24.2, "asymmetry": 0.36, "isotope": "79Br", "quadrupole_coupling_size_MHz": 181, "highest_NQR_line_MHz": 92.5}, "Br2": {"Vzz_1e21_V_per_m2": 26.9, "asymmetry": 0.27, "isotope": "79Br", "quadrupole_coupling_size_MHz": 201, "highest_NQR_line_MHz": 102}}}, "structure": {"cell": {"a": 7.215, "b": 13.764, "c": 7.303, "beta": 100.84}, "sites": [["Cu", "2a", 0, 0, 0], ["C", "4e", 0.1289, 0.2425, 0.532], ["C", "4e", 0.3693, 0.1626, 0.9698], ["C", "4e", 0.3938, 0.1671, 0.4452], ["C", "4e", 0.4747, 0.2437, 0.9352], ["N", "4e", 0.0343, 0.7338, 0.9128], ["N", "4e", 0.2004, 0.1687, 0.0151], ["N", "4e", 0.2225, 0.1612, 0.4927], ["H", "4e", 0.095, 0.7041, 0.376], ["H", "4e", 0.0899, 0.6683, 0.8857], ["H", "4e", 0.1611, 0.0943, 0.4964], ["H", "4e", 0.3888, 0.7358, 0.6034], ["H", "4e", 0.4236, 0.0897, 0.9585], ["H", "4e", 0.4557, 0.0989, 0.4143], ["Br", "4e", 0.1757, 0.5511, 0.2527], ["Br", "4e", 0.2586, 0.5572, 0.7374]], "relaxed_in": "r²SCAN+rVV10", "starting_structure": "a measured one from the Crystallography Open Database"}, "ground_state": {"method": "r²SCAN+rVV10", "program": "dft", "energy_above_hull_meV_per_atom": 168, "magnetic_order": "antiferromagnetic"}, "notes_on_the_results": {"notes": ["Among the atoms of Cu, Vzz lies along 2 different directions.", "By Löwdin's projections, Cu's d orbitals hold 9.49 electrons, and dxy + dx²−y² − (dxz + dyz)/2 − dz² is −0.46, with z along the axis of Vzz. These counts move charge from anions to cations, so they compare only between sites with like neighbours, and to about 0.03 electron. A positive imbalance makes Vzz more positive, but uneven p orbitals, which aren't counted, often outweigh it.", "Where the asymmetry is near 1, Vzz's sign and axis say little."]}, "run_times": {"this_property": ["r²SCAN+rVV10 single point with electric field gradients (124 atoms, 32 k-points, spin-polarised): 8.8 min on 16 vCPUs (Intel Xeon).", "r²SCAN+rVV10 single point (124 atoms, 32 k-points, spin-polarised): 14 min on 16 vCPUs (Intel Xeon).", "Together these used 6.2 vCPU-hours."]}}